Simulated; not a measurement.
{"formula": "CePuPBr2", "space_group": "P3m1", "property": "Bader charges", "method": {"name": "r²SCAN+rVV10, with Bader's analysis of the density", "program": "our DFT code", "known_error": "In our tests on over 100 crystals, our DFT code's and VASP's mean charges of an element differed by 0.01 e in the median, and by about 0.3 e at most, in perchlorates, where our DFT code's match a calculation with all the electrons."}, "notes": ["A Bader charge is not an oxidation state: in a salt it's usually smaller, and in an alloy it also counts how the atoms share the space.", "Our own script averages the atoms' charges, and gives any maximum of the density on a bond between two like atoms of a non-metal or metalloid to those atoms.", "Electrons between the atoms, as in an electride, count as an atom's unless the density has a maximum there.", "The values leave out spin–orbit coupling.", "The remaining notes are on the crystal's structure and ground state.", "r²SCAN leaves the 4f electron of trivalent Ce at the Fermi level, which can make an insulator a metal. A partly filled 4f shell has several states in r²SCAN, and a calculation can end in one that is up to 0.1 eV per atom above the lowest.", "A partly filled 5f shell has several states in r²SCAN, and a calculation can end in one that is up to 0.1 eV per atom above the lowest, with another gap and another ranking of the magnetic orders. In our tests, r²SCAN's volumes for metals with moments on plutonium ran from 6% too small to 10% too large.", "The ground state's moments on plutonium are the spins alone, without the orbital moments that spin–orbit coupling brings. The real moments on plutonium, and their order, may be quite different, and in many such metals they vanish.", "DFT can miss strong correlation in the 5f bands of plutonium, so the real states at the Fermi level may be quite different.", "Without a U, r²SCAN+rVV10 can turn an insulating oxide or halide with moments into a metal.", "r²SCAN+rVV10 can give a metal moments that are too large, or that the real one lacks, and can choose the wrong order."], "caution": "The crystal's structure or ground state is in some doubt; see the notes after the results.", "structure": {"cell": {"a": 4.104, "c": 10.025}, "sites": [["Ce", "1a", 0, 0, 0], ["Pu", "1b", "1/3", "2/3", 0.3222], ["P", "1c", "2/3", "1/3", 0.1643], ["Br", "1a", 0, 0, 0.505], ["Br", "1b", "1/3", "2/3", 0.8127]], "relaxed_in": "r²SCAN+rVV10", "starting_structure": "a calculated one from the Open Quantum Materials Database"}, "values": {"mean_charges_e": {"Ce": 1.66, "Pu": 1.55, "P": -1.79, "Br": -0.71}, "mean_basin_volumes_Å3": {"Ce": 21.4, "Pu": 22.1, "P": 28.7, "Br": 36.7}}, "ground_state": {"method": "r²SCAN+rVV10", "program": "our DFT code", "energy_above_hull_meV_per_atom": 0, "magnetic_order": "ferrimagnetic", "kind_of_order_is_decided_in_this_method": false}, "notes_on_the_results": {"notes": ["The remaining notes are on the crystal's structure and ground state.", "The magnetic order is undecided, since the states that were compared may fill their orbitals differently.", "An earlier run with moments ended about 31 meV per atom below the ground state that is given, in a state of the electrons that the final runs didn't find again. So the crystal's energy is probably too high by about that, and the differences between its magnetic orders are in doubt.", "Spin–orbit coupling takes the ground state's density of states at the Fermi level from 0.46 to 0.69 per eV per atom. So large a change may come from a sharp peak, and is then unreliable."]}, "run_times": {"this_property": ["Our DFT code, r²SCAN+rVV10 single point with Bader charges (5 atoms, 576 k-points, spin-polarised): 9.9 min on 4 vCPUs (Intel Xeon)."]}}